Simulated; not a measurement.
{"formula": "Ca3Au3Ga2", "space_group": "Cmcm", "property": "electric field gradients and quadrupole couplings", "method": {"name": "r²SCAN", "program": "dft", "known_error": "These runs use's own PAW data, which differ from the ground state's."}, "notes": ["The gradients are for atoms at rest. Vzz is the tensor's principal value of largest size. A coupling is the size of eQVzz/h, for the isotope's tabulated quadrupole moment Q (Stone, IAEA, INDC(NDS)-0833, 2021). A site's number counts its element's sites in the structure's order.", "Spin–orbit coupling is left out, which can move the gradients at and beside Au. In our tests it moved some heavy elements' by next to nothing, and Bi's in Bi₂Se₃ by over half."], "caution": "Some of these results are doubtful; see the notes after them.", "values": {"sites": {"Ca1": {"Vzz_1e21_V_per_m2": -2.22, "asymmetry": 0.25, "isotope": "43Ca", "quadrupole_coupling_size_MHz": 2.19, "highest_NQR_line_MHz": 0.467}, "Ca2": {"Vzz_1e21_V_per_m2": 1.37, "asymmetry": 0.35, "isotope": "43Ca", "quadrupole_coupling_size_MHz": 1.35, "highest_NQR_line_MHz": 0.285}, "Au1": {"Vzz_1e21_V_per_m2": -26.2, "asymmetry": 0.21, "Vzz_axis": "along c", "isotope": "197Au", "quadrupole_coupling_size_MHz": 347, "highest_NQR_line_MHz": 175}, "Au2": {"Vzz_1e21_V_per_m2": 17.8, "asymmetry": 0.89, "Vzz_axis": "at 85° to its shortest bond (to Ga)", "isotope": "197Au", "quadrupole_coupling_size_MHz": 236, "highest_NQR_line_MHz": 133}, "Ga": {"Vzz_1e21_V_per_m2": 6.53, "asymmetry": 0.24, "isotope": "69Ga", "quadrupole_coupling_size_MHz": 27.0, "highest_NQR_line_MHz": 13.6}}}, "structure": {"cell": {"a": 4.521, "b": 10.759, "c": 14.893}, "sites": [["Ca", "4c", 0, 0.1211, 0.25], ["Ca", "8f", 0, 0.4126, 0.1042], ["Au", "4c", 0, 0.8257, 0.25], ["Au", "8f", 0, 0.119, 0.0447], ["Ga", "8f", 0, 0.2901, 0.5964]], "relaxed_in": "r²SCAN", "starting_structure": "a calculated one from the Alexandria database"}, "ground_state": {"method": "r²SCAN", "program": "dft", "energy_above_hull_meV_per_atom": 39, "magnetic_order": "none"}, "notes_on_the_results": {"notes": ["By Löwdin's projections in the DFT code, Au1's d orbitals hold 9.65 electrons, and dxy + dx²−y² − (dxz + dyz)/2 − dz² is +0.06, with z along the axis of Vzz; Au2's d orbitals hold 9.61 electrons, and dxy + dx²−y² − (dxz + dyz)/2 − dz² is −0.01, with z along the axis of Vzz. These counts move charge from anions to cations, so they compare only between sites with like neighbours, and to about 0.03 electron. A positive imbalance makes Vzz more positive, but uneven p orbitals, which aren't counted, often outweigh it.", "The gradient at Au1 and Au2 is less sure than the known error says. Those of linear gold(I) were 11 to 38% too small, and those of square-planar gold(III) up to 1.9 mm/s off, most of all where the measured one is near zero.", "At Ca1, Ca2 and Ga, a coarser mesh of k-points may change the gradient by up to a quarter, or by 0.04 × 10²¹ V/m² where it is small.", "Where the asymmetry is near 1, Vzz's sign and axis say little."]}, "run_times": {"this_property": ["r²SCAN single point with electric field gradients (16 atoms, 480 k-points): 57 s on 4 vCPUs (Intel Xeon).", "r²SCAN single point with electric field gradients on a coarser k-mesh as a check (16 atoms, 288 k-points): 78 s on 4 vCPUs (Intel Xeon).", "r²SCAN single point (16 atoms, 288 k-points): 24 s on 16 vCPUs (AMD EPYC).", "Together these used 15 vCPU-minutes."]}}